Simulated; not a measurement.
{"title": "C₂H₂(g) → C₂H₂*, at an atom of a step's edge and a top atom bonded to it (bare C and bare Si) on otherwise H-covered 4H-SiC(0001) with bilayer steps", "sort": "addition to dangling bonds", "process": "epitaxy on 4H-SiC from the vapour, or its doping, pretreatment or contamination", "equation": "C₂H₂(g) → C₂H₂*", "surface": "H-covered 4H-SiC(0001) with bilayer steps: the face that ends in Si, with a strip of the top bilayer, four zigzag chains wide, that runs along ⟨11-20⟩ and repeats every eight. The slab is two atomic layers thinner between the strips. The site is at the edge that ends in atoms with one dangling bond each. At the other edge, a top atom of Si is bonded to the lower terrace, and one of C bears two H. The terraces are far narrower than an off-axis wafer's, and only one of the polytype's two sorts of bilayer is on top. Each dangling bond bears H, except at the reacting site. The site is an atom of a step's edge and a top atom bonded to it (C and Si), which are bare. What it costs to uncover a site isn't counted. In the equation, * marks a group on the surface.", "molecules": ["acetylene"], "series": [{"series": "addition to dangling bonds, as the site changes (reaction: C₂H₂(g) → C₂H₂*; crystal: 4H-SiC; face: (0001) with bilayer steps; cover of the other sites: H)", "what_changes": "the site", "here": "at an atom of a step's edge and a top atom bonded to it (bare C and bare Si)"}, {"series": "addition to dangling bonds, as the reaction changes (crystal: 4H-SiC; face: (0001) with bilayer steps; cover of the other sites: H; at an atom of a step's edge and a top atom bonded to it (bare C and bare Si))", "what_changes": "the reaction", "here": "C₂H₂(g) → C₂H₂*"}, {"series": "addition to dangling bonds, as the face changes (reaction: C₂H₂(g) → C₂H₂*; crystal: 4H-SiC; cover of the other sites: H; site: an atom of a step's edge and a top atom bonded to it)", "what_changes": "the face", "here": "(0001) with bilayer steps, at an atom of a step's edge and a top atom bonded to it (bare C and bare Si)"}], "method": {"slab": "The slab has 6 atomic layers, and was built at the bulk's r²SCAN+rVV10 lattice constants. Its lowest two layers are held, as is the underside's ending of H. The top's reconstruction and cover were chosen, and weren't tested against others. For this record DFT relaxed all but the 96 held atoms of the slab's 222 (Si₈₀C₈₀H₆₂), in a periodic cell of 12.30 by 21.30 Å at 90° (2.62 nm²) that is 22.5 Å high.", "dft": "Plane-wave PAW DFT in our DFT code, with a cutoff of 510 eV (around which the plane waves fade out), the single k-point (0.25, 0.25), Gaussian smearing of 0.02 eV and a dipole correction. Each gas is one molecule in a box, at the same cutoff. Structures were converged on r²SCAN+rVV10's own forces, to 0.03 eV/Å unless a doubt says otherwise, by our optimiser, in which a learned potential only chooses the next point. Each energy is then a single point with a search for lower electronic states, magnetic ones included. The values in HSE06-D3(BJ), rev-vdW-DF2, RPBE and ωB97M-V are such single points on r²SCAN+rVV10's structures, and not those methods' own minima or saddles. RPBE has no dispersion term, so can put a state that dispersion binds, as it does a large adsorbed molecule, far too high.", "search": "Paths were searched with the potential PET-MAD (PET-MAD-S 1.6, learned from r²SCAN without spin), with D3(BJ) added. From 1 choice of reacting atoms it relaxed 95 poses with the bonds half made, tried to climb from 1 of them to saddles, and drove the bonds from 10 other starts, and found 10 paths, repeats included. 2 of the lowest paths were then tried in DFT. The record gives one that runs downhill from the gas if there is one, and otherwise the lowest, preferring those without side reactions. Each saddle has a negative curvature in DFT, and was followed down on both sides. A lower path, or another reaction altogether, may exist. Any barrier between the gas and the path's start wasn't searched for in DFT.", "zero_point_terms": "They are harmonic, from the vibrations of 14 atoms at and around the reacting bonds, with all the others held. Each is for r²SCAN+rVV10's own states, and needn't suit a method whose value is between others.", "warnings": "The optimiser's points go through the program's interface for dynamics, which can warn of a trajectory's energy whenever the search jumps to an unrelated structure. A real change of electronic state at a given structure shows against its single point, and is then listed as a doubt."}, "known_errors": ["This sort of step missed our check against measurements. Against the measured activation energy of acetylene's sticking on Si(001), with zero-point terms added and the lowest of our mechanisms, r²SCAN+rVV10 was 0.50 eV too low (311% of its size). On the same structures the error was 0.48 eV (302%) in HSE06-D3(BJ), 0.41 eV (255%) in rev-vdW-DF2, 0.01 eV (6%) in RPBE. An apparent activation energy of sticking is only a rough measure of the saddle's energy from the gas.", "In 94 random steps of this kind, a second search with two to four times the tries found a path more than 0.1 eV lower, or one with no barrier, in 6, where barriers averaged 1.0 eV. Six slower ones hadn't ended, and neither search can find a mechanism that wasn't among its routes.", "On our structures, mostly of non-metals, VASP's single points repeated 133 of r²SCAN+rVV10's barriers to 0.008 eV on average (1% of their mean size), and 159 reaction energies to 0.012 eV (1%). A finer k-mesh moved such values by under 0.01 eV on average (under 1%), and by 0.17 eV at most.", "Energies are electronic ones, extrapolated to no smearing, with no zero-point, thermal or entropy terms and no spin–orbit coupling. They hold for this slab and coverage, and the slab's size wasn't varied for this case."], "reacting_bonds": {"site_and_mechanism": "one C atom bonds to each site", "bonds_to_form": ["C223–C30", "C224–Si15"]}, "outcome": "One saddle was found on the path.", "values": [{"quantity": "barrier", "definition": "The energy of the saddle less that of the path's start.", "eV": {"r²SCAN+rVV10": 0.05, "HSE06-D3(BJ)": 0.1, "rev-vdW-DF2": 0.05, "RPBE": 0.07, "ωB97M-V": 0.18}, "agreement": "The slab's 4 methods with dispersion span 0.13 eV.", "zero_point_term_to_add_eV": {"r²SCAN+rVV10": -0.02}}, {"quantity": "saddle's energy from the gas", "definition": "The energy of the saddle less that of the reactants apart. It's negative where the saddle lies below the gas's level.", "eV": {"r²SCAN+rVV10": -0.59, "HSE06-D3(BJ)": -0.62, "rev-vdW-DF2": -0.49, "RPBE": 0.03, "ωB97M-V": -0.5}, "agreement": "The slab's 4 methods with dispersion agree on the sign, and span 0.13 eV, or 22% of r²SCAN+rVV10's value.", "zero_point_term_to_add_eV": {"r²SCAN+rVV10": 0.03}}, {"quantity": "reverse barrier", "definition": "The energy of the saddle less that of the path's end.", "eV": {"r²SCAN+rVV10": 2.41, "HSE06-D3(BJ)": 2.57, "rev-vdW-DF2": 2.37, "RPBE": 2.31, "ωB97M-V": 2.47}, "agreement": "The slab's 4 methods with dispersion span 0.20 eV, or 8% of r²SCAN+rVV10's value.", "zero_point_term_to_add_eV": {"r²SCAN+rVV10": -0.14}}, {"quantity": "adsorption energy", "definition": "The energy of the path's start less that of the reactants apart. It's negative where the gas binds, before it reacts. Only places near the reacting sites were searched.", "eV": {"r²SCAN+rVV10": -0.64, "HSE06-D3(BJ)": -0.71, "rev-vdW-DF2": -0.54, "RPBE": -0.04, "ωB97M-V": -0.68}, "agreement": "The slab's 4 methods with dispersion agree on the sign, and span 0.17 eV, or 27% of r²SCAN+rVV10's value. RPBE, without dispersion, has the same sign as r²SCAN+rVV10.", "zero_point_term_to_add_eV": {"r²SCAN+rVV10": 0.04}}, {"quantity": "reaction energy", "definition": "The energy of the path's end less that of the reactants apart. It's negative where the step releases energy. The product is the minimum in which this path ends, and may not be the lowest.", "eV": {"r²SCAN+rVV10": -3.0, "HSE06-D3(BJ)": -3.19, "rev-vdW-DF2": -2.86, "RPBE": -2.27, "ωB97M-V": -2.97}, "agreement": "The slab's 4 methods with dispersion agree on the sign, and span 0.33 eV, or 11% of r²SCAN+rVV10's value. RPBE, without dispersion, has the same sign as r²SCAN+rVV10.", "zero_point_term_to_add_eV": {"r²SCAN+rVV10": 0.17}}], "rate_constants": {"about": "log₁₀ of rates in s⁻¹ over one saddle at one site, by harmonic transition-state theory. Each takes its method's energies, and r²SCAN+rVV10's quantum vibrations of the atoms that the zero-point terms cover, with those under 50 cm⁻¹ raised to that. The spread is that of the methods with dispersion. It isn't the whole error, since tunnelling, other paths, anharmonic motion and the other atoms' entropy are left out. None is given where a barrier is too low for the theory, or from a molecule that the method binds by under 3kT. They haven't been checked against measurements, and aren't rates of growth or etching.", "tables": [{"of": "From the gas over the saddle. It's for a free site and an ideal gas at 1 Torr, and holds while adsorbed molecules mostly desorb again. None is given where they would mostly fill the site.", "rates": [{"celsius": 1100, "log10_per_second": {"r²SCAN+rVV10": 4.6, "HSE06-D3(BJ)": 4.7, "rev-vdW-DF2": 4.3, "RPBE": 2.3, "ωB97M-V": 4.3}, "spread_in_decades": 0.4}, {"celsius": 1350, "log10_per_second": {"r²SCAN+rVV10": 4.4, "HSE06-D3(BJ)": 4.5, "rev-vdW-DF2": 4.1, "RPBE": 2.5, "ωB97M-V": 4.1}, "spread_in_decades": 0.4}, {"celsius": 1600, "log10_per_second": {"r²SCAN+rVV10": 4.3, "HSE06-D3(BJ)": 4.3, "rev-vdW-DF2": 4.0, "RPBE": 2.6, "ωB97M-V": 4.0}, "spread_in_decades": 0.3}]}, {"of": "From the path's start over the saddle. The molecule can desorb instead, so this doesn't rank gases by how readily they react.", "rates": [{"celsius": 1100, "log10_per_second": {"r²SCAN+rVV10": 12.1, "HSE06-D3(BJ)": 11.9, "rev-vdW-DF2": null, "RPBE": null, "ωB97M-V": 11.6}}, {"celsius": 1350, "log10_per_second": {"r²SCAN+rVV10": 12.1, "HSE06-D3(BJ)": 12.0, "rev-vdW-DF2": null, "RPBE": null, "ωB97M-V": 11.7}}, {"celsius": 1600, "log10_per_second": {"r²SCAN+rVV10": 12.1, "HSE06-D3(BJ)": 12.0, "rev-vdW-DF2": null, "RPBE": null, "ωB97M-V": 11.8}}]}, {"of": "Backwards from the path's end over the saddle.", "rates": [{"celsius": 1100, "log10_per_second": {"r²SCAN+rVV10": 6.2, "HSE06-D3(BJ)": 5.6, "rev-vdW-DF2": 6.3, "RPBE": 6.5, "ωB97M-V": 5.9}, "spread_in_decades": 0.7}, {"celsius": 1350, "log10_per_second": {"r²SCAN+rVV10": 7.5, "HSE06-D3(BJ)": 7.0, "rev-vdW-DF2": 7.6, "RPBE": 7.8, "ωB97M-V": 7.3}, "spread_in_decades": 0.6}, {"celsius": 1600, "log10_per_second": {"r²SCAN+rVV10": 8.5, "HSE06-D3(BJ)": 8.1, "rev-vdW-DF2": 8.6, "RPBE": 8.8, "ωB97M-V": 8.3}, "spread_in_decades": 0.5}]}]}, "states": {"about": "All of these are r²SCAN+rVV10's, unless a key names another method. An atom's number is its place in the cell, and a bonded neighbour is any atom within about 1.3 times the sum of the covalent radii, which at a saddle can be a mere contact. Energies count from the surface before the step, with any arriving gas far away. An imaginary wavenumber is from DFT's curvature along a direction that the optimiser's model gave, so its size is a lower limit. Stiff vibrations are the harmonic ones above 1300 cm⁻¹, of the atoms around the reacting bonds alone. Bader's charges are left out where their basins were doubtful, and on a slab with covalent bonds between like atoms, where their signs can mislead. Löwdin's are on another scale, and are too positive by the electrons that their orbitals miss, as their mean shows. A slab's gap and edges are those of the whole thin slab at its k-points, surface states and underside included, so they aren't the material's own. Those points omit Γ, so they can overstate even the slab's gap, and serve only to compare states. Where a molecule has no bound empty level, its LUMO is a state of its box. The dipole is the whole cell's, and is positive where its positive end is on top.", "in_order": [{"state": "the surface before the step", "is": "a minimum", "stiff_vibrations_per_cm": [2165, 3042], "bonded_neighbours_Å": {"Si15": "C30 1.73, C31 1.83, C27 1.84", "C30": "Si15 1.73, Si14 1.83, Si46 1.84"}, "loewdin_charges_e": {"Si15": 1.16, "C30": -1.04, "mean of all atoms": 0.04}, "gap_eV": {"r²SCAN+rVV10": 2.05, "HSE06-D3(BJ)": 2.69}, "band_edges_from_the_vacuum_eV": {"r²SCAN+rVV10": {"highest_filled": -5.47, "lowest_empty": -3.43}, "HSE06-D3(BJ)": {"highest_filled": -5.84, "lowest_empty": -3.14}}, "dipole_e_Å": -2.35}, {"state": "the arriving gas", "is": "a molecule of C₂H₂", "stiff_vibrations_per_cm": [2062, 3416, 3518], "bonded_neighbours_Å": {"C223": "H226 1.06, C224 1.20", "C224": "H225 1.06, C223 1.20"}, "loewdin_charges_e": {"C223": -0.16, "C224": -0.16, "mean of all atoms": 0.05}, "homo_lumo_gap_eV": {"r²SCAN+rVV10": 7.35, "HSE06-D3(BJ)": 7.76}}, {"state": "the path's start", "is": "a minimum", "energy_eV": -0.64, "lengths_Å": {"C223–C30": 2.95, "C224–Si15": 2.46}, "stiff_vibrations_per_cm": [1999, 2133, 3025, 3340, 3455], "bonded_neighbours_Å": {"Si15": "C30 1.76, C31 1.85, C27 1.87, C223 2.41", "C30": "Si15 1.76, Si14 1.82, Si46 1.83", "C223": "H226 1.07, C224 1.21, Si15 2.41", "C224": "H225 1.07, C223 1.21"}, "loewdin_charges_e": {"Si15": 1.19, "C30": -1.09, "C223": -0.09, "C224": -0.12, "mean of all atoms": 0.04}, "gap_eV": {"r²SCAN+rVV10": 2.6, "HSE06-D3(BJ)": 3.21}, "dipole_e_Å": -1.93, "other_bonds_since_the_reactants": "Si15–C223 formed"}, {"state": "the saddle", "is": "a saddle", "energy_eV": -0.59, "lengths_Å": {"C223–C30": 2.72, "C224–Si15": 2.11}, "imaginary_wavenumber_per_cm": 189, "stiff_vibrations_per_cm": [1885, 2128, 3024, 3297, 3440], "bonded_neighbours_Å": {"Si15": "C30 1.77, C31 1.85, C27 1.88, C224 2.11, C223 2.37", "C30": "Si15 1.77, Si14 1.82, Si46 1.83", "C223": "H226 1.07, C224 1.23, Si15 2.37", "C224": "H225 1.07, C223 1.23, Si15 2.11"}, "loewdin_charges_e": {"Si15": 1.21, "C30": -1.08, "C223": 0.01, "C224": -0.23, "mean of all atoms": 0.04}, "gap_eV": {"r²SCAN+rVV10": 1.68, "HSE06-D3(BJ)": 2.33}, "dipole_e_Å": -1.89}, {"state": "the path's end", "is": "a minimum", "energy_eV": -3.0, "lengths_Å": {"C223–C30": 1.53, "C224–Si15": 1.86}, "stiff_vibrations_per_cm": [1495, 2200, 3037, 3093, 3199], "bonded_neighbours_Å": {"Si15": "C224 1.86, C31 1.87, C27 1.88, C30 1.89, C223 2.24", "C30": "C223 1.53, Si46 1.87, Si14 1.88, Si15 1.89", "C223": "H226 1.09, C224 1.35, C30 1.53, Si15 2.24", "C224": "H225 1.08, C223 1.35, Si15 1.86"}, "loewdin_charges_e": {"Si15": 1.13, "C30": -0.77, "C223": -0.08, "C224": -0.43, "mean of all atoms": 0.04}, "gap_eV": {"r²SCAN+rVV10": 3.34, "HSE06-D3(BJ)": 3.97}, "dipole_e_Å": -2.31, "other_bonds_since_the_reactants": "Si15–C223 formed"}]}, "structures": {"about": "Positions in Å of the reacting groups and the atoms that hold them, with the vacuum along +z. The slab is periodic in its plane, so two bonded atoms may be printed a cell apart. The minima and saddles are r²SCAN+rVV10's.", "the path's start": "Si14 3.11 8.81 12.72; Si15 6.08 8.83 12.54; C27 6.16 7.00 12.16; C30 4.60 9.66 12.11; C31 7.69 9.64 12.12; Si46 4.61 9.76 10.29; C223 5.77 9.57 14.82; C224 6.37 8.53 14.97; H225 6.90 7.62 15.14; H226 5.22 10.48 14.72", "the saddle": "Si14 3.10 8.81 12.72; Si15 6.10 8.81 12.59; C27 6.16 6.99 12.15; C30 4.60 9.64 12.12; C31 7.69 9.63 12.11; Si46 4.61 9.76 10.29; C223 5.55 9.82 14.67; C224 6.28 8.84 14.69; H225 6.91 8.09 15.14; H226 4.92 10.67 14.61", "the path's end": "Si14 3.06 8.73 12.73; Si15 6.16 8.78 12.73; C27 6.17 6.98 12.18; C30 4.58 9.65 12.14; C31 7.71 9.61 12.08; Si46 4.60 9.79 10.27; C223 4.91 10.54 13.33; C224 5.73 9.87 14.17; H225 6.13 10.23 15.11; H226 4.51 11.55 13.47"}, "run_times": ["relaxations with the learned potential PET-MAD and D3(BJ) (222 atoms): 56 s on 8 vCPUs (AMD EPYC).", "search for the step's paths with the learned potential PET-MAD and D3(BJ) (226 atoms): 1,830 s on 16 vCPUs (Intel Xeon).", "r²SCAN+rVV10 relaxation in our DFT code, with the learned potential PET-MAD choosing the steps, 3 runs (222 to 226 atoms): 125 to 270 s each on 16 vCPUs (AMD EPYC, Intel Xeon).", "r²SCAN+rVV10 single point in our DFT code, with a search for lower electronic states, 6 runs (222 to 226 atoms): 175 to 404 s each on 16 vCPUs (AMD EPYC, Intel Xeon).", "r²SCAN+rVV10 relaxation of a molecule in our DFT code, with the learned potential PET-MAD choosing the steps (4 atoms): 30 s on 8 vCPUs (AMD EPYC).", "r²SCAN+rVV10 single point of a molecule in our DFT code, with a search for lower electronic states (4 atoms): 27 s on 8 vCPUs (AMD EPYC).", "r²SCAN+rVV10 search for saddles and their ends in our DFT code, with the learned potential PET-MAD choosing the steps (226 atoms): 970 s on 16 vCPUs (AMD EPYC).", "rev-vdW-DF2 single point of a molecule in our DFT code, with a search for lower electronic states (4 atoms): 10 s on 8 vCPUs (AMD EPYC).", "RPBE single point of a molecule in our DFT code, with a search for lower electronic states (4 atoms): 5 s on 8 vCPUs (AMD EPYC).", "HSE06-D3(BJ) single point of a molecule in our DFT code, with a search for lower electronic states (4 atoms): 11 s on 8 vCPUs (AMD EPYC).", "ωB97M-V single point of a molecule in our DFT code, with a search for lower electronic states (4 atoms): 32 s on 8 vCPUs (AMD EPYC).", "rev-vdW-DF2 single point in our DFT code, with a search for lower electronic states (222 atoms): 130 s on 16 vCPUs (AMD EPYC).", "RPBE single point in our DFT code, with a search for lower electronic states (222 atoms): 99 s on 16 vCPUs (AMD EPYC).", "HSE06-D3(BJ) single point in our DFT code, with a search for lower electronic states (222 atoms): 28 s on one H200.", "ωB97M-V single point in our DFT code, with a search for lower electronic states (222 atoms): 86 s on one H200.", "rev-vdW-DF2 single points on 3 structures in our DFT code, with a search for lower electronic states (226 atoms): 1,101 s on 16 vCPUs (Intel Xeon).", "RPBE single points on 3 structures in our DFT code, with a search for lower electronic states (226 atoms): 379 s on 16 vCPUs (AMD EPYC).", "HSE06-D3(BJ) single points on 3 structures in our DFT code, with a search for lower electronic states (226 atoms): 74 s on one H200.", "ωB97M-V single points on 3 structures in our DFT code, with a search for lower electronic states (226 atoms): 236 s on one H200.", "r²SCAN+rVV10 force constants by finite differences in our DFT code, 4 runs (222 to 226 atoms): 1,119 to 1,816 s each on 16 vCPUs (AMD EPYC).", "r²SCAN+rVV10 force constants by finite differences in our DFT code (4 atoms): 42 s on 8 vCPUs (AMD EPYC)."]}